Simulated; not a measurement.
{"formula": "ZrIr3B4", "space_group": "P6_3/m", "property": "vacancy", "of": {"defect": "Ir vacancy", "charge": 0}, "method": {"name": "r²SCAN supercell, relaxed in a fixed cell", "program": "dft", "known_error": "In 25 pure metals the vacancy's energy was 0.3 eV from the measured one on average and up to 1.1 eV off; no alloy or metallic compound was checked, and of magnetic compounds only two oxides, whose O vacancies were 0.3 and 0.9 eV too high."}, "notes": ["It is in a supercell of 96 atoms that repeats every 10.4 Å.", "In the compound the chemical potential of Ir is at most its element's, and wherever it is lower, the vacancy costs less by as much.", "The values leave out spin–orbit coupling."], "structure": {"cell": {"a": 7.585, "c": 3.527}, "sites": [["Zr", "2c", "1/3", "2/3", 0.25], ["Ir", "6h", 0.3309, 0.074, 0.25], ["B", "2b", 0, 0, 0], ["B", "6h", 0.4474, 0.3967, 0.25]], "relaxed_in": "r²SCAN", "starting_structure": "a calculated one from the Materials Project"}, "values": {"formation_energy_with_its_atom_put_in_its_element_eV": 2.42, "the_same_with_no_atom_moved_eV": 3.62, "element_as": "fcc Ir (space group Fm-3m)", "change_of_net_moment_muB": 0.0}, "ground_state": {"method": "r²SCAN", "program": "dft", "energy_above_hull_meV_per_atom": 4, "magnetic_order": "none"}, "notes_on_the_results": {"notes": ["Relaxing moves the nearest atoms: 6 B by between 1.12 Å inwards and 0.09 Å outwards. The distances that shorten by 0.4 Å or more, to under 3.6 Å, are 2 B–B from 2.23 to 1.73 Å, 1 B–B from 3.38 to 2.45 Å, 2 B–Ir from 3.91 to 3.29 Å, 2 B–Ir from 4.48 to 3.58 Å and 2 B–B from 4.48 to 3.51 Å.", "A learned potential (PET-OMat) gave DFT its first guess, and found no other low minimum by pushing the atoms around this vacancy. From the undistorted crystal, DFT reached the same energy."]}, "run_times": {"this_property": ["The learned potential PET-OMat, relaxations of a supercell with a vacancy (95 atoms, 1 defect position): 45 s on 16 vCPUs (AMD EPYC).", "r²SCAN relaxation in a fixed cell, 3 runs (3×3×3 k-mesh): from 2.2 min (96 atoms, 5 steps) to 4.4 min (95 atoms, 11 steps) on 16 vCPUs (AMD EPYC), summing to 10 min.", "r²SCAN single point, 7 runs: from 15 s (16 atoms, 972 k-points) to 7.8 min (95 atoms, 162 k-points) on 16 vCPUs, summing to 26 min.", "r²SCAN single point (16 atoms, 162 k-points): 11 s on 4 vCPUs (AMD EPYC).", "Together these used 10 vCPU-hours.", "Its runs, timed or not, include those on the perfect crystal, but not any shared ones behind its element's energy."]}}